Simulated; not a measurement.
{"formula": "RuC4O4", "space_group": "Ibam", "property": "point defect", "of": {"defect": "O vacancy", "site": ["O", "8j", 0.0904, 0.4045, 0]}, "method": {"name": "HSE06 supercell at one k-point, with the atoms held where r²SCAN+rVV10 left them after a search in PBEsol, and corrected for its size", "program": "VASP 6.6.1, with our DFT code for the band gap and the permittivities, and pydefect 0.10.1 for the correction", "known_error": "Seven anion vacancies' levels were 0.5 eV from measured ones on average."}, "notes": ["Charges from +2 to −2 were calculated, in a supercell of 90 atoms whose images lie 11.6 Å apart. There, at one mean-value k-point, away from Γ, VASP relaxed eleven defect structures with PBEsol, and then, with r²SCAN+rVV10, the best at each charge that the defect held. A relaxation stops, often at its first step in the second functional, once it is predicted to gain under 4 meV more in the first or 8 meV in the second, and that gain is counted. One that runs out of steps may have up to 50 meV left. The size correction (after Kumagai and Oba) uses a static permittivity of 3.4 to 11.5 by axis. Of two sites it is on the one that is lowest at a charge of 0, by 0.06 eV in PBEsol. Its other charges were started only there, and on another site its levels may differ.", "Only the nearest neighbours are listed, so longer bonds may be left out.", "In such a compound of Ru, HSE06's gap may be too wide as well as too narrow, and the levels' depths err with it.", "The remaining notes are on the crystal's structure and ground state.", "The gap in r²SCAN+rVV10 is typically 20 to 30% too narrow, by our tests."], "caution": "Some of these results are doubtful; see the notes after them.", "structure": {"cell": {"a": 6.768, "b": 13.975, "c": 5.726}, "sites": [["Ru", "4c", 0, 0, 0], ["C", "8j", 0.1211, 0.1257, 0], ["C", "8j", 0.2578, 0.9403, 0], ["O", "8j", 0.0904, 0.4045, 0], ["O", "8j", 0.1923, 0.1998, 0]], "relaxed_in": "r²SCAN+rVV10", "starting_structure": "a calculated one from the Materials Project"}, "values": {"host_band_gap_eV": 3.11, "stable_charges": [0, -1, -2], "transition_levels": [{"charges": "0/-1", "above_valence_band_eV": 1.23, "below_conduction_band_eV": 1.88}, {"charges": "-1/-2", "above_valence_band_eV": 1.8, "below_conduction_band_eV": 1.31}]}, "ground_state": {"method": "r²SCAN+rVV10", "program": "our DFT code", "energy_above_hull_meV_per_atom": 230, "magnetic_order": "none"}, "notes_on_the_results": {"notes": ["VASP then ran HSE06 on three of the defect's structures and on the perfect cell, with the atoms held. Those are the states that were stable in r²SCAN or might become so, and the hybrid hasn't tested any other charge. The valence-band top is the perfect cell's highest level, moved by r²SCAN's step from its k-point to the true top, and the gap of 3.1 eV is HSE06's by our DFT code.", "As the Fermi level rises through the gap, the defect's charge goes from 0 to −1, then −2. (0/−1) lies 1.23 eV above the valence-band top and 1.88 eV below the conduction-band bottom. (−1/−2) lies 1.80 eV above the valence-band top and 1.31 eV below the conduction-band bottom. No positive state was found to be stable in the gap.", "Counting from the valence-band top, the study from r²SCAN+rVV10's energies, in the same gap, has (0/−1) at 1.08 eV; (−1/−2) at 1.69 eV.", "At a charge of 0, one C atom nearby moves 2.4 Å away from the site, and then has 2 C at 1.30 to 1.56 Å. At a charge of −1, with one unpaired electron and 66% of the atoms' spin on two Ru, one C atom nearby moves 2.2 Å away from the site, and then has 2 C at 1.30 to 1.54 Å. At a charge of −2, one C atom nearby moves 2.0 Å away from the site, and then has 2 C at 1.30 to 1.54 Å.", "At a charge of −2, HSE06 leaves a force of 0.9 eV/Å, net of any in the perfect cell, on an atom, so that state might gain up to some tenths of an eV by relaxing."]}, "run_times": {"this_property": ["Our DFT code, r²SCAN single point, 2 runs (18 atoms): 6 s (32 k-points) and 21 s (147 k-points) on 4 vCPUs.", "Our DFT code, r²SCAN single point with band energies (18 atoms, 32 k-points, bands at 62 k-points): 7 s on 16 vCPUs (AMD EPYC).", "Our DFT code, r²SCAN single point with band energies (18 atoms, 32 k-points, bands at 15 k-points): 20 s on 4 vCPUs (Intel Xeon).", "Our DFT code, HSE06 single point with band energies (18 atoms, 32 k-points, bands at 1 k-point): 43 s on 16 vCPUs (AMD EPYC).", "Our DFT code, r²SCAN single point with band energies (18 atoms, 75 k-points, bands at 4 k-points): 10 s on 4 vCPUs (Intel Xeon 6975P-C).", "Our DFT code, r²SCAN DFPT Γ-point phonons, permittivity and Born charges with their ground state (18 atoms, 72 k-points, further k-points of its own for the field's response): 41 s on 16 vCPUs (AMD EPYC).", "pydefect, finite-size charge corrections, 13 runs: 2 to 4 s each on 4 vCPUs, summing to 30 s.", "Its runs, timed or not, include those on the perfect crystal, and the semilocal search for the defect's structures."]}}